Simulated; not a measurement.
{"formula": "BaCa6O(PO4)4", "space_group": "R-3m", "property": "electric field gradients and quadrupole couplings", "method": {"name": "r²SCAN", "program": "dft", "known_error": "In our tests on 74 crystals, 83 quadrupole couplings of various elements lay typically 10% from the measured ones, and within 25% four times in five, though small ones can be far off."}, "notes": ["The gradients are for atoms at rest. Vzz is the tensor's principal value of largest size. A coupling is the size of eQVzz/h, for the isotope's tabulated quadrupole moment Q (Stone, IAEA, INDC(NDS)-0833, 2021). A site's number counts its element's sites in the structure's order.", "The remaining notes are on the crystal's structure and ground state.", "A measured crystal that otherwise matches it is reported with a distortion to a lower symmetry, which the calculated one lacks.", "The gap in r²SCAN is typically 20 to 30% too narrow, by our tests."], "structure": {"cell": {"a": 7.094, "c": 25.054}, "sites": [["Ba", "3a", 0, 0, 0], ["Ca", "18h", 0.1553, 0.8447, 0.4361], ["P", "6c", 0, 0, 0.1334], ["P", "6c", 0, 0, 0.317], ["O", "3b", 0, 0, 0.5], ["O", "6c", 0, 0, 0.1951], ["O", "6c", 0, 0, 0.3792], ["O", "18h", 0.1174, 0.8826, 0.7048], ["O", "18h", 0.1187, 0.8813, 0.1146]], "relaxed_in": "r²SCAN", "starting_structure": "a measured one from the Crystallography Open Database"}, "values": {"sites": {"Ba": {"Vzz_1e21_V_per_m2": 13.7, "asymmetry": 0.0, "isotope": "137Ba", "quadrupole_coupling_size_MHz": 78.1, "highest_NQR_line_MHz": 39.0}, "Ca": {"Vzz_1e21_V_per_m2": 2.55, "asymmetry": 0.69, "isotope": "43Ca", "quadrupole_coupling_size_MHz": 2.52, "highest_NQR_line_MHz": 0.513}, "P1": {"Vzz_1e21_V_per_m2": 0.6, "asymmetry": 0.0}, "P2": {"Vzz_1e21_V_per_m2": 0.8, "asymmetry": 0.0}, "O1": {"Vzz_1e21_V_per_m2": 1.52, "asymmetry": 0.0, "Vzz_axis": "along c", "isotope": "17O", "quadrupole_coupling_size_MHz": 0.943, "highest_NQR_line_MHz": 0.283}, "O2": {"Vzz_1e21_V_per_m2": 6.95, "asymmetry": 0.0, "Vzz_axis": "along c (towards a neighbouring P)", "isotope": "17O", "quadrupole_coupling_size_MHz": 4.3, "highest_NQR_line_MHz": 1.29}, "O3": {"Vzz_1e21_V_per_m2": 8.31, "asymmetry": 0.0, "Vzz_axis": "along c (towards a neighbouring P)", "isotope": "17O", "quadrupole_coupling_size_MHz": 5.14, "highest_NQR_line_MHz": 1.54}, "O4": {"Vzz_1e21_V_per_m2": 7.66, "asymmetry": 0.05, "Vzz_axis": "towards a neighbouring P", "isotope": "17O", "quadrupole_coupling_size_MHz": 4.74, "highest_NQR_line_MHz": 1.42}, "O5": {"Vzz_1e21_V_per_m2": 7.92, "asymmetry": 0.08, "Vzz_axis": "towards a neighbouring P", "isotope": "17O", "quadrupole_coupling_size_MHz": 4.9, "highest_NQR_line_MHz": 1.47}}}, "ground_state": {"method": "r²SCAN", "program": "dft", "energy_above_hull_meV_per_atom": 0, "magnetic_order": "none"}, "notes_on_the_results": {"notes": ["By Löwdin's projections, O3's p orbital along the axis of Vzz holds 1.55 electrons, and the two across it 1.77 each on average; O4's p orbital along the axis of Vzz holds 1.56 electrons, and the two across it 1.77 each on average; O5's p orbital along the axis of Vzz holds 1.56 electrons, and the two across it 1.77 each on average. These counts move charge from anions to cations, so they compare only between sites with like neighbours, and to about 0.03 electron. In our tests such counts followed large changes of a gradient, but not always those of about 10%.", "The remaining notes are on the crystal's structure and ground state.", "The crystal's relaxation began in space group C2/m with 28 atoms in the primitive cell, and ended within 0.03 Å of the higher symmetry of space group R-3m."]}, "run_times": {"this_property": ["r²SCAN single point with electric field gradients (28 atoms, 108 k-points): 11 s on 16 vCPUs (AMD EPYC).", "r²SCAN single point (28 atoms, 108 k-points): 13 s on 16 vCPUs (AMD EPYC).", "Together these used 6.4 vCPU-minutes."]}}